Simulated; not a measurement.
{"fragment": "CH2OH", "formula": "CH3O", "covered_by": "(MeCp)*, 3 in the cell, or 1.9 a nm²", "abbreviations": {"MeCp": "methylcyclopentadienyl, C6H7"}, "face": "Ir(111)", "about": "Part of a network of reactions for the thermal atomic layer deposition of Ir on itself. The slab was cut from the crystal at rev-vdW-DF2's lattice (a = 3.859 Å), and is 11.1 Å thick, with its lowest 67% of atoms held. In rev-vdW-DF2's tests of this slab with Cl, CO and an adatom, a finer k-mesh than the energies' moved an energy of adsorption by up to 0.02 eV (1.0%), a wider cell (where the site was the same) by 0.05 eV (2.3%), and more held layers by 0.06 eV (2.9%), where the percentages are of those energies' mean size.", "method": "Plane-wave PAW DFT in our DFT code. rev-vdW-DF2 made the structures and vibrations, from starts that learned potentials proposed, and r²SCAN+rVV10, optB88-vdW and RPBE are single points on those structures. optB88-vdW is close kin to rev-vdW-DF2, so their agreement shows little. RPBE has no dispersion, so it binds large fragments too weakly, to the slab and to each other. A star marks what is adsorbed. Energies are electronic, with no zero-point energy unless they say so. PET-MAD ran with D3 dispersion. The slab is Ir150, with its lowest 100 atoms held, in a cell of 1.61 nm² by 27.5 Å, with a dipole correction. Its k-mesh is 2×2 shifted for structures and 3×3 shifted for energies, which are extrapolated from a Gaussian smearing of 0.2 eV. Each energy had a search for lower electronic states. rev-vdW-DF2's also tested for a magnet, and the other methods have spin only where it found one. In a bond or a structure the slab's atoms are marked (s) and the layer's (l), and z is from the slab's highest atom under the layer alone. Atoms count as bonded within 1.22 times the sum of their covalent radii plus 0.1 Å, and hollows of different stacking aren't told apart. Wavenumbers are with the slab held still, so by the reduced mass the stretch of a bond to one of its atoms is too low, by up to about half where that atom is much the lighter. The layer is held still too, so the stretch of a heavy atom's bond to one of its light atoms can be several times too low. The layer's copies are spectators, and whatever the equation names is added to them. Every structure has that same count, which stay whole on the slab but are arranged anew, and its energy is taken against the layer alone, as its own search arranged it, which needn't be the lowest way. What is added can squeeze the spectators into the rest of a small cell, which can cost more than on a wide face at this coverage. Only a metal atom that is added, bare or in a complex, may bond to spectators, and not if one of its ligands is their like. Any other bond to one counts as another species, and so as another step. Whether such a layer would form, or last at a process's temperature, isn't tested here.", "the_layer_alone_in_rev-vdW-DF2": {"copies_by_their_bonds": {"C to 1 Ir (×5)": 3}}, "known_errors": ["Against 9 binding energies of H, O and small molecules on Ru, Rh and Ir, derived from measurements, the mean absolute error was 0.33 eV (29% of the mean size) in rev-vdW-DF2, 0.49 (43%) in r²SCAN+rVV10, 0.33 (29%) in optB88-vdW and 0.29 (25%) in RPBE. In rev-vdW-DF2, all of them were too strong. RPBE's error is mostly that of NH₃ and two alkanes, which it binds too weakly or not at all. In rev-vdW-DF2, 7 differences between them of over 0.2 eV (0.61 on average) were 25% off, and 100% had the right sign. So rev-vdW-DF2 missed our pass mark (0.2 eV and 25%, with differences under 50% off and 85% right in sign). Trends between faces are barely tested. No measured case had a halogen, a precursor or a large ligand, or was on Mo or a compound.", "That check is of clean faces. Among spectators only two values were checked, water's binding among O on Ru and CO's barrier to burning among O on Rh (with 0.44 of a layer, against the measured 0.5), and the mean absolute error was 0.18 eV (20% of the mean size) in rev-vdW-DF2, 0.33 (37%) in r²SCAN+rVV10, 0.18 (21%) in optB88-vdW and 0.27 (30%) in RPBE. These are too few for a pass.", "A lower arrangement may exist. A fragment that is no step's reactant has seldom had such a start.", "Of 161 random states and tops on covered faces, a search twice as long from another seed found one lower by over 0.1 eV for 29 (18%), by 1.12 eV at most, and only a higher one for 25. It found one for 1 of the 2 that had none.", "In 14 random cases with no spin in the narrower cells, VASP's r²SCAN+rVV10 gave the saddles' heights over their two ends within 0.008 eV of this program's on average (1.0% of their mean size), and 0.04 eV at worst."], "search": "The learned potential PET-MAD relaxed 73 starts, and then 32 changes to the lowest. Some were set aside, as it bonded to a spectator (7 starts); a spectator broke up (4 starts). Another learned potential relaxed the lowest again. DFT relaxed 4 of the proposed structures.", "reaction": "CH4(g) + H2O(g) → CH2OH* + 1.5 H2(g)", "its_energy_eV": {"covered": {"rev-vdW-DF2": 0.95, "r²SCAN+rVV10": 0.92, "optB88-vdW": 0.91, "RPBE": 1.91, "range": "1.00 eV, 85% of their mean size (0.04 eV without RPBE)", "signs": "agree"}, "clean": {"rev-vdW-DF2": 0.74, "r²SCAN+rVV10": 0.68, "optB88-vdW": 0.73, "RPBE": 1.61}}, "rise_from_the_clean_face_eV": {"rev-vdW-DF2": 0.21, "r²SCAN+rVV10": 0.25, "optB88-vdW": 0.17, "RPBE": 0.3, "range": "0.13 eV, 56% of their mean size (0.08 eV without RPBE)", "signs": "agree"}, "in_rev-vdW-DF2": {"bonded": "C to 1 Ir", "bonded_on_the_clean_face": "C to 1 Ir; O to 1 Ir", "bonds_to_the_slab_Å": {"C1–Ir(s)": [2.09]}, "own_bonds_Å": {"C1–H2": 1.1, "C1–H3": 1.1, "C1–O4": 1.47, "O4–H5": 0.98}, "bader_charge_e": -0.16, "bader_charges_e": {"C1": 0.28, "H2": 0.01, "H3": 0.02, "O4": -1.01, "H5": 0.54}, "work_function_eV": {"the_layer_alone": 4.01, "with_it": 3.9}, "wavenumbers_cm-1": "83 132 165 281 535 556 709 816 1056 1154 1281 1398 2928 2999 3436", "to_the_nearest_spectators_Å": ["H5–H(l) 2.39", "O4–H(l) 2.53", "H2–H(l) 2.63"], "structure_Å": "C1 0.00 0.00 1.95; H2 -0.96 0.03 2.50; H3 0.73 0.69 2.41; O4 0.59 -1.34 2.12; H5 -0.16 -1.98 2.07; Ir(s) -0.27 0.43 -0.07; H(l) -2.18 -3.02 2.82; H(l) 3.02 -0.69 2.38; H(l) -1.40 2.62 2.57"}, "notes": ["Some of the clean face's values are from a cell of another width."], "run_times": ["a search for a fragment's layers with the learned potential PET-MAD (241 atoms): 2,875 s on 16 vCPUs (AMD EPYC).", "anneals by molecular dynamics, and relaxations with a learned potential, and not DFT (189 atoms): 151 s on one shared H100.", "relaxations with a learned potential, and not DFT, 2 runs (189 to 194 atoms): 2 s each on one shared H100.", "rev-vdW-DF2 relaxation of a slab in our DFT code, 8 runs (189 to 194 atoms): 233 to 943 s each on 16 vCPUs (AMD EPYC, Intel Xeon).", "a run of our DFT code that needed more memory, 3 runs (189 to 194 atoms): 253 to 425 s each on 16 vCPUs (AMD EPYC).", "rev-vdW-DF2 single point on a slab in our DFT code, with a search for lower electronic states, 3 runs (189 to 194 atoms): 836 to 916 s each on 32 vCPUs (AMD EPYC).", "a search for a fragment's poses with the learned potential PET-MAD (155 atoms): 432 s on 16 vCPUs (Intel Xeon).", "a search for a fragment's poses among spectators with the learned potential PET-MAD (194 atoms): 720 s on 16 vCPUs (AMD EPYC).", "r²SCAN+rVV10 single point on a slab in our DFT code, with a search for lower electronic states, 2 runs (189 to 194 atoms): 792 to 4,708 s each on 16 vCPUs (AMD EPYC, Intel Xeon).", "optB88-vdW single point on a slab in our DFT code, with a search for lower electronic states, 2 runs (189 to 194 atoms): 238 to 282 s each on 16 vCPUs (AMD EPYC).", "RPBE single point on a slab in our DFT code, with a search for lower electronic states, 2 runs (189 to 194 atoms): 256 to 272 s each on 16 vCPUs (AMD EPYC).", "rev-vdW-DF2 single point on a slab in our DFT code, with a search for lower electronic states (189 atoms): 169 s on 16 vCPUs (AMD EPYC).", "rev-vdW-DF2 force constants of an adsorbate by finite differences in our DFT code (194 atoms): 7,047 s on 16 vCPUs (Intel Xeon)."]}